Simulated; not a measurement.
{"formula": "Ba3AlN3", "space_group": "P2_1/c", "property": "effective masses", "method": {"name": "r²SCAN without spin–orbit coupling or phonons, as the bare bands' conductivity masses, averaged over each edge's carriers at 300 K", "program": "The DFT code and BoltzTraP2 26.3.1", "known_error": "In our tests against HSE06 with spin–orbit coupling, r²SCAN's mean masses were 8% off for the electrons of 12 semiconductors and 13% off for the holes of nine, which were mostly too light."}, "notes": ["A carrier's mass is the harmonic mean over directions.", "The distance to the next band is the least at one k-point, among the states within 0.1 eV of the edge.", "Coordinates of k are in the reciprocal axes of the conventional cell.", "The remaining notes are on the crystal's structure and ground state.", "The gap in r²SCAN is typically 20 to 30% too narrow, by our tests."], "caution": "The crystal's structure or ground state is in some doubt; see the notes after the results.", "values": {"electron_mass_mₑ": 1.7, "electron_masses_by_direction_mₑ": {"along b": 1.0, "at 3° from [101]": 1.5, "at 15° from [10−1]": 4.8}, "electron_density_of_states_mass_mₑ": 4.2, "effective_density_of_conduction_states_at_300_K_per_cm3": 2.2e+20, "conduction_bottom_at": "near k = (0.25, 0.37, −0.33)", "distance_to_the_next_conduction_band_eV": 0.0, "hole_mass_mₑ": 1.9, "hole_masses_by_direction_mₑ": {"along b": 1.5, "at 8° from a": 1.6, "at 8° from the normal to the ab plane": 3.3}, "hole_density_of_states_mass_mₑ": 3.0, "effective_density_of_valence_states_at_300_K_per_cm3": 1.3e+20, "valence_top_at": "zone-boundary point k = (0.5, 0.5, 0)", "distance_to_the_next_valence_band_eV": 0.0}, "structure": {"cell": {"a": 7.757, "b": 6.687, "c": 10.675, "beta": 95.62}, "sites": [["Ba", "4e", 0.0371, 0.1402, 0.1577], ["Ba", "4e", 0.3438, 0.1808, 0.9387], ["Ba", "4e", 0.3694, 0.679, 0.7948], ["Al", "4e", 0.1467, 0.5828, 0.0656], ["N", "4e", 0.1025, 0.0507, 0.4052], ["N", "4e", 0.238, 0.6502, 0.5461], ["N", "4e", 0.2902, 0.054, 0.6976]], "relaxed_in": "r²SCAN", "starting_structure": "a calculated one from the Alexandria database"}, "ground_state": {"method": "r²SCAN", "program": "dft", "energy_above_hull_meV_per_atom": 57, "magnetic_order": "none"}, "notes_on_the_results": {"notes": ["Two bands meet at the valence top, to within 5 meV.", "The remaining notes are on the crystal's structure and ground state.", "Learned potentials relaxed some other structures of this formula and put them higher, and DFT didn't calculate them, so one may still be lower."]}, "run_times": {"this_property": ["r²SCAN single point with band energies, 6 runs (28 atoms, 18 k-points): from 8 s (bands at 33 k-points) to 57 s (bands at 320 k-points) on 16 vCPUs, summing to 3.3 min.", "r²SCAN single point with band energies (28 atoms, 18 k-points, bands at 2 k-points): 25 s on 4 vCPUs (Intel Xeon).", "BoltzTraP2, band interpolation and Boltzmann transport (28 atoms, 8 bands, 740 irreducible k-points): 18 s on 4 vCPUs (AMD EPYC).", "Together these used 56 vCPU-minutes."]}}